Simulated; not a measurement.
{"formula": "Ti2CS", "space_group": "P6_3/mmc", "property": "relaxed structure and ground state", "method": {"name": "vdW-DF-cx", "program": "VASP 6.6.1", "in_general": "The crystal is relaxed with density functional theory in VASP, a plane-wave PAW code, using vdW-DF-cx, a nonlocal van der Waals functional, with spin. DFT starts from a learned potential's guess (PET-MAD or PET-OMat) where that lies near the starting structure, and from the starting structure too where the guess goes far. A few collinear magnetic orders are tried wherever a moment survives, and the relaxation keeps the starting symmetry unless such an order lowers it. All this is at 0 K, for perfectly ordered crystals, without zero-point energy, spin–orbit coupling or a Hubbard U. VASP gives the energies, forces and stresses, and our own optimiser moves the atoms and the cell, with the stress corrected for the finite cutoff."}, "structure": {"cell": {"a": 3.175, "c": 11.179}, "sites": [["Ti", "4f", "1/3", "2/3", 0.5996], ["C", "2a", 0, 0, 0], ["S", "2c", "1/3", "2/3", 0.25]], "relaxed_in": "vdW-DF-cx", "starting_structure": "a measured one from the Crystallography Open Database", "before_relaxation": {"space_group": "P6_3/mmc", "cell": {"a": 3.21, "c": 11.2}, "sites": [["Ti", "4f", "1/3", "2/3", 0.599], ["C", "2a", 0, 0, 0], ["S", "2c", "1/3", "2/3", 0.25]]}}, "values": {"volume_Å3_per_atom": 12.2, "density_g_per_cm3": 4.76, "formation_energy_eV_per_atom": -1.417, "band_gap_eV": 0.0, "magnetic_order": "none"}, "measured": ["Measured at an unlisted temperature: a = 3.210 Å and c = 11.200 Å (Wyckoff, Crystal Structures, volume 1, 1963; COD 9008971). The relaxed volume is 2.4% smaller. In the measured cell, the relaxed fractional coordinates put every atom within 0.01 Å of its measured place."], "notes_on_the_results": {"notes": ["Relaxed Ti₂CS: space group P6_3/mmc, 8 atoms in the primitive cell, 12.20 Å³ per atom, 4.76 g/cm³", "Neighbours: Ti has 3 C at 2.14 Å, 3 S at 2.49 Å and 10 Ti (3 at 2.88, 6 at 3.18 and 1 at 3.36 Å) [TiC₃S₃ octahedron, angles 79 to 95°]. C has 6 Ti at 2.14 Å. S has 6 Ti at 2.49 Å.", "Formation energy: −1.417 eV per atom, from ω-Ti (space group P6/mmm; vdW-DF-cx puts this form 14 meV per atom lower than hcp Ti), graphite (space group P6_3/mmc) and orthorhombic S₈ (space group Fddd).", "Magnetism: no moments. No lower state came from starting with parallel spins.", "Band gap (vdW-DF-cx): none, so it is a metal. Its electrons could fill whole bands, but these overlap the next by at least 0.91 eV. The density of states at the Fermi level, averaged over about 0.1 eV, is 0.23 per eV per atom."]}, "run_times": {"this_calculation": ["VASP, vdW-DF-cx single point, 4 runs (8 atoms): from 35 s (300 k-points, light settings) to 57 s (588 k-points) on 16 vCPUs, summing to 3.1 min.", "The learned potential PET-OMat, finite-difference Hessian to precondition DFT's relaxation, 2 runs (8 atoms): 8 to 9 s each on 4 vCPUs.", "VASP, vdW-DF-cx relaxation, 2 runs (8 atoms): 2.0 min (243 k-points, 4 steps) and 2.7 min (588 k-points, 3 steps) on 16 vCPUs.", "VASP, vdW-DF-cx single point with band energies (8 atoms, 576 k-points, bands at 123 k-points): 84 s on 16 vCPUs (AMD EPYC).", "Together these used 2.5 vCPU-hours."]}}